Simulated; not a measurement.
{"formula": "Ca2LaSbO6", "space_group": "Pc", "property": "effective masses", "method": {"name": "r²SCAN without spin–orbit coupling or phonons, as the bare bands' conductivity masses, averaged over each edge's carriers at 300 K", "program": "The DFT code and BoltzTraP2 26.3.1", "known_error": "We have no test on bands as narrow as its holes', whose masses depend strongly on the functional, and whose real carriers often hop as small polarons, while in our tests the electrons' masses of 12 semiconductors were 8% off HSE06's."}, "notes": ["A carrier's mass is the harmonic mean over directions.", "The distance to the next band is the least at one k-point, among the states within 0.1 eV of the edge.", "Coordinates of k are in the reciprocal axes of the conventional cell.", "The remaining notes are on the crystal's structure and ground state.", "The gap in r²SCAN is typically 20 to 30% too narrow, by our tests."], "structure": {"cell": {"a": 5.67, "b": 5.891, "c": 9.947, "beta": 124.74}, "sites": [["Ca", "2a", 0, 0.1965, 0], ["Ca", "2a", 0.2312, 0.2475, 0.7476], ["La", "2a", 0.4639, 0.3012, 0.4945], ["Sb", "2a", 0.7293, 0.249, 0.2456], ["O", "2a", 0.0651, 0.0664, 0.2983], ["O", "2a", 0.3927, 0.4312, 0.1938], ["O", "2a", 0.4859, 0.0288, 0.6801], ["O", "2a", 0.6156, 0.2963, 0.0171], ["O", "2a", 0.8511, 0.1983, 0.4758], ["O", "2a", 0.9708, 0.4693, 0.8123]], "relaxed_in": "r²SCAN", "starting_structure": "a calculated one from the Alexandria database"}, "values": {"electron_mass_mₑ": 0.65, "electron_masses_by_direction_mₑ": {"along b": 0.62, "along a": 0.65, "normal to the ab plane": 0.68}, "electron_density_of_states_mass_mₑ": 0.62, "effective_density_of_conduction_states_at_300_K_per_cm3": 1.2e+19, "conduction_bottom_at": "Γ", "distance_to_the_next_conduction_band_eV": 0.16, "hole_mass_mₑ": 4.6, "hole_masses_by_direction_mₑ": {"along b": 3.6, "at 14° from [10−1]": 3.8, "at 22° from [101]": 9.1}, "hole_density_of_states_mass_mₑ": 6.0, "effective_density_of_valence_states_at_300_K_per_cm3": 3.7e+20, "valence_top_at": "near k = (0.08, 0.5, 0.21)", "distance_to_the_next_valence_band_eV": 0.0}, "ground_state": {"method": "r²SCAN", "program": "dft", "energy_above_hull_meV_per_atom": 0, "magnetic_order": "none"}, "run_times": {"this_property": ["r²SCAN single point with band energies, 5 runs (20 atoms, 36 k-points): from 17 s (bands at 63 k-points) to 61 s (bands at 284 k-points) on 16 vCPUs (AMD EPYC), summing to 3.7 min.", "r²SCAN single point with band energies (20 atoms, 36 k-points, bands at 1 k-point): 19 s on 4 vCPUs (AMD EPYC).", "BoltzTraP2, band interpolation and Boltzmann transport (20 atoms, 8 bands, 490 irreducible k-points): 7 s on 4 vCPUs (AMD EPYC).", "Together these used 61 vCPU-minutes."]}}